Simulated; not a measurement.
{"formula": "As2O3", "space_group": "P2_1/c", "property": "Bader charges", "method": {"name": "r²SCAN+rVV10, with Bader's analysis of the density", "program": "our DFT code", "known_error": "In our tests on over 100 crystals, our DFT code's and VASP's mean charges of an element differed by 0.01 e in the median, and by about 0.3 e at most, in perchlorates, where our DFT code's match a calculation with all the electrons."}, "notes": ["A Bader charge is not an oxidation state: in a salt it's usually smaller, and in an alloy it also counts how the atoms share the space.", "Our own script averages the atoms' charges, and gives any maximum of the density on a bond between two like atoms of a non-metal or metalloid to those atoms.", "The remaining notes are on the crystal's structure and ground state.", "A real form can lie above another if it is made at high pressure or temperature. DFT can also misrank two forms, as r²SCAN puts rutile above anatase, and hcp Co above bcc.", "The gap in r²SCAN+rVV10 is typically 20 to 30% too narrow, by our tests."], "caution": "The crystal's structure or ground state is in some doubt; see the notes after the results.", "values": {"mean_charges_e": {"As": 1.83, "O": -1.22}, "mean_basin_volumes_Å3": {"As": 17.3, "O": 15.1}}, "structure": {"cell": {"a": 8.027, "b": 4.553, "c": 10.67, "beta": 124.91}, "sites": [["As", "4e", 0.0542, 0.2282, 0.3755], ["As", "4e", 0.4208, 0.673, 0.3057], ["O", "4e", 0.0958, 0.611, 0.8145], ["O", "4e", 0.1675, 0.6377, 0.1314], ["O", "4e", 0.4606, 0.0525, 0.2865]], "relaxed_in": "r²SCAN+rVV10", "starting_structure": "a measured one from the Crystallography Open Database"}, "ground_state": {"method": "r²SCAN+rVV10", "program": "our DFT code", "energy_above_hull_meV_per_atom": 7, "magnetic_order": "none"}, "notes_on_the_results": {"notes": ["The remaining notes are on the crystal's structure and ground state.", "The crystal lies 7 meV per atom above another structure of this formula, a measured one (COD 9009693) in space group P2_1/c too but with its atoms arranged differently."]}, "run_times": {"this_property": ["Our DFT code, r²SCAN+rVV10 single point with Bader charges (20 atoms, 120 k-points): 16 s on 16 vCPUs (AMD EPYC)."]}}